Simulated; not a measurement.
{"formula": "Ti5Pd5Cu2", "space_group": "C2/m", "property": "Bader charges", "method": {"name": "r²SCAN, with Bader's analysis of the density", "program": "our DFT code", "known_error": "In our tests on over 100 crystals, our DFT code's and VASP's mean charges of an element differed by 0.01 e in the median, and by about 0.3 e at most, in perchlorates, where our DFT code's match a calculation with all the electrons."}, "notes": ["Sites are numbered by element in the order of the structure's list, and are given only where an element's atoms differ by 0.05 e or more.", "A Bader charge is not an oxidation state: in a salt it's usually smaller, and in an alloy it also counts how the atoms share the space.", "Our own script averages the atoms' charges, and gives any maximum of the density on a bond between two like atoms of a non-metal or metalloid to those atoms.", "Electrons between the atoms, as in an electride, count as an atom's unless the density has a maximum there."], "values": {"mean_charges_e": {"Ti": 1.17, "Pd": -1.03, "Cu": -0.35}, "charges_of_unlike_sites_e": {"Ti1": 1.52, "Ti2": 0.95, "Ti3": 1.23, "Pd1": -0.92, "Pd2": -0.91, "Pd3": -1.22}, "mean_basin_volumes_Å3": {"Ti": 11.2, "Pd": 19.0, "Cu": 13.8}}, "structure": {"cell": {"a": 12.754, "b": 3.274, "c": 9.258, "beta": 112.56}, "sites": [["Ti", "2a", 0, 0, 0], ["Ti", "4i", 0.1598, 0, 0.4938], ["Ti", "4i", 0.2558, 0, 0.2359], ["Pd", "2d", 0, 0.5, 0.5], ["Pd", "4i", 0.3474, 0, 0.0174], ["Pd", "4i", 0.4086, 0, 0.749], ["Cu", "4i", 0.0762, 0, 0.7399]], "relaxed_in": "r²SCAN", "starting_structure": "a calculated one from the Alexandria database"}, "ground_state": {"method": "r²SCAN", "program": "our DFT code", "energy_above_hull_meV_per_atom": 61, "magnetic_order": "none"}, "run_times": {"this_property": ["Our DFT code, r²SCAN single point with Bader charges (12 atoms, 525 k-points): 61 s on 16 vCPUs (Intel Xeon)."]}}